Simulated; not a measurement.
{"formula": "BaZnPF", "space_group": "P4/nmm", "property": "point defect", "of": {"defect": "P on F's site"}, "method": {"name": "HSE06 supercell at one k-point, with the atoms held where r²SCAN left them after a search in PBEsol, and corrected for its size", "program": "VASP 6.6.1, with our DFT code for the band gap and the permittivities, and pydefect 0.10.1 for the correction"}, "notes": ["Charges from 0 to −2 were calculated, in a supercell of 64 atoms whose images lie 11.7 Å apart. There, at one mean-value k-point, away from Γ, VASP relaxed ten defect structures with PBEsol, and then, with r²SCAN, the best at each charge that the defect held. A relaxation stops, often at its first step in the second functional, once it is predicted to gain under 4 meV more in the first or 8 meV in the second, and that gain is counted. One that runs out of steps may have up to 50 meV left. The size correction (after Kumagai and Oba) uses a static permittivity of 12.8 to 17.4 by axis.", "Each charge's spin was chosen at a k-point that splits degenerate levels, and in PBEsol unless another came close there, so a higher one may be the true one. Only the nearest neighbours are listed, so longer bonds may be left out."], "values": {"host_band_gap_eV": 1.23, "stable_charges": [0, -1], "further_charges_may_be_stable": true, "transition_levels": [{"charges": "0/-1", "above_valence_band_eV": 0.97, "below_conduction_band_eV": 0.26}]}, "structure": {"origin_choice": 2, "cell": {"a": 4.141, "c": 9.497}, "sites": [["Ba", "2c", 0.25, 0.25, 0.3312], ["Zn", "2a", 0.75, 0.25, 0], ["P", "2c", 0.25, 0.25, 0.8531], ["F", "2b", 0.75, 0.25, 0.5]], "relaxed_in": "r²SCAN", "starting_structure": "a measured one from the Crystallography Open Database"}, "ground_state": {"method": "r²SCAN", "program": "our DFT code", "energy_above_hull_meV_per_atom": 0, "magnetic_order": "none"}, "notes_on_the_results": {"notes": ["VASP then ran HSE06 on two of the defect's structures and on the perfect cell, with the atoms held. Those are the states that were stable in r²SCAN or might become so, and the hybrid hasn't tested any other charge. The valence-band top is the perfect cell's highest level, moved by r²SCAN's step from its k-point to the true top, and the gap of 1.2 eV is HSE06's by our DFT code.", "As the Fermi level rises through the gap, the defect's charge goes from 0 to −1. (0/−1) lies 0.97 eV above the valence-band top and 0.26 eV below the conduction-band bottom. No positive state was found to be stable in the gap.", "Counting from the valence-band top, the study from r²SCAN's energies, in the same gap, has (0/−1) at 0.96 eV.", "At a charge of −1, with one unpaired electron and 70% of the atoms' spin on one P, it has 4 Ba at 2.79 to 2.84 Å and 4 F at 2.99 to 3.14 Å, where F had 4 Ba at 2.62 Å and 4 F at 2.93 Å. At a charge of 0, with two unpaired electrons and 73% of the atoms' spin on one P, it has 4 Ba at 2.90 to 2.94 Å and 4 F at 2.94 Å, where F had 4 Ba at 2.62 Å and 4 F at 2.93 Å.", "No run was made at a positive charge, since the search stops where PBEsol shows no level of the defect's own for more holes, so such a state isn't ruled out.", "The remaining notes are on the crystal's structure and ground state.", "At its size, the gap in r²SCAN is typically 20 to 40% too narrow, by our tests, and can be under half the real one."], "on_the_method": {"known_error": "This sort of defect wasn't checked systematically, but donors' levels deeper than 0.1 eV were 0.3 eV from measured ones on average, and anion vacancies' 0.5 eV."}}, "run_times": {"this_property": ["Our DFT code, r²SCAN single point (8 atoms, 64 k-points): 8 s on 4 vCPUs (AMD EPYC).", "Our DFT code, HSE06 single point (8 atoms, 147 k-points): 25 s on 16 vCPUs (Intel Xeon).", "Our DFT code, r²SCAN single point with band energies (8 atoms, 147 k-points, bands at 4 k-points): 6 s on 4 vCPUs (Intel Xeon).", "Our DFT code, r²SCAN DFPT Γ-point phonons, permittivity and Born charges with their ground state (8 atoms, 256 k-points, further k-points of its own for the field's response): 48 s on 16 vCPUs (AMD EPYC).", "pydefect, finite-size charge corrections, 8 runs: 2 to 3 s each on 4 vCPUs, summing to 21 s.", "Its runs, timed or not, include those on the perfect crystal, and the semilocal search for the defect's structures."]}}